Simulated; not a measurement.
{"formula": "SiO2", "space_group": "P3_221", "property": "point defect", "of": {"defect": "Hf on Si's site"}, "method": {"name": "HSE06 supercell at one k-point, with the atoms relaxed from where r²SCAN left them after a search in PBEsol, and corrected for its size, with r²SCAN's changes of energy in a larger supercell of 162 atoms", "program": "VASP 6.6.1, with our DFT code for the band gap and the permittivities, and pydefect 0.10.1 for the correction", "known_error": "This sort of defect wasn't checked systematically, but donors' levels deeper than 0.1 eV were 0.3 eV from measured ones on average, and anion vacancies' 0.5 eV; those tests had no larger supercell and no relaxation in the hybrid. This method failed a later check on impurities of many sorts, though it would have passed without the cases in Ge. It missed 11 of 52 measured levels, and we allowed at most a fifth. With each missed one put at a band edge, it was off by 17% of the gap on average, and a guess of mid-gap by 24%. That leaves out 54 more, which it hadn't settled or hadn't been run for. Of the 33 in hosts other than Ge it missed 2, and was off by 9%, against that guess's 24%."}, "notes": ["Charges from +2 to −2 were calculated, in a supercell of 72 atoms whose images lie 9.8 Å apart. There, at one mean-value k-point, away from Γ, VASP relaxed 21 defect structures with PBEsol, and then, with r²SCAN, the best at each charge that the defect held. A relaxation stops, often at its first step in the second functional, once it is predicted to gain under 4 meV more in the first or 8 meV in the second, and that gain is counted. One that runs out of steps may have up to 50 meV left. The size correction (after Kumagai and Oba) uses a static permittivity of 4.4 to 4.6 by axis.", "An electron that might trap itself beside it wasn't sought.", "The remaining notes are on the crystal's structure and ground state.", "The gap in r²SCAN is typically 20 to 30% too narrow, by our tests."], "caution": "Some of these results are doubtful; see the notes after them.", "values": {"stable_charges": null, "transition_levels": null}, "structure": {"cell": {"a": 4.923, "c": 5.418}, "sites": [["Si", "3a", 0.4693, 0, "2/3"], ["O", "6c", 0.1448, 0.7315, 0.5483]], "relaxed_in": "r²SCAN", "starting_structure": "a measured one from the Crystallography Open Database"}, "ground_state": {"method": "r²SCAN", "program": "our DFT code", "energy_above_hull_meV_per_atom": 0, "magnetic_order": "none"}, "notes_on_the_results": {"notes": ["VASP then relaxed the perfect cell and five of the defect's structures in HSE06, on the same lattice. The perfect cell's atoms moved by up to 0.02 Å, which gained 0.05 eV, and the defect's structures were given the same moves beforehand. The valence-band top is the perfect cell's highest level, moved by r²SCAN's step from its k-point to the true top. The gap of 7.81 eV is HSE06's by our DFT code on r²SCAN's structure, plus the 0.03 eV by which relaxing widened it at the cell's k-point.", "With r²SCAN, VASP also relaxed the states that are stable or nearly so in a larger supercell, of 162 atoms whose images lie 13.8 Å apart, and corrected them likewise. That changed their energies by −0.02 eV at +1, −0.10 eV at 0, −0.08 eV at −1 and +0.14 eV at −2. HSE06 wasn't run in that cell, and its energies at those charges are given the same changes. A still larger cell might move a level by up to as much again, either way.", "Its levels in HSE06 aren't settled, since the study in r²SCAN, with self-interaction taken out, traps a hole on it, and the hybrid binds it less than that study does, and by under 0.6 eV if at all, starting from a structure from that study.", "Counting from the valence-band top, the study from r²SCAN's energies, in HSE06's gap of 7.78 eV on r²SCAN's structure, has (+1/0) at 0.83 eV; (0/−2) at 7.22 eV. That study's energy at a charge of +1 isn't plain r²SCAN's, whose self-interaction tends to spread a carrier. The trapped hole's energy is taken from its orbital, as calculated in the same structure without that carrier. Not all of that study's levels are settled.", "These further numbers aren't settled. A state at a charge of +2 isn't counted, since in the hybrid even the atoms far from the defect moved a long way. If it is counted, then by HSE06's own states, at +2, +1, 0, −1 and −2, (+1/0) lies 0.28 eV inside the valence band, (0/−2) lies 0.58 eV below the conduction-band bottom and the uncounted state at a charge of +2 misses being stable by 0.86 eV."]}, "run_times": {"this_property": ["Our DFT code, r²SCAN single point (9 atoms, 5×5×5 k-mesh): 3 s on 4 vCPUs (AMD EPYC).", "Our DFT code, HSE06 single point with band energies (9 atoms, 4×4×4 k-mesh, bands at 3 k-points): 11 s on 16 vCPUs (AMD EPYC).", "Our DFT code, r²SCAN single point with band energies (9 atoms, 180 k-points, bands at 4 k-points): 4 s on 4 vCPUs (AMD EPYC).", "Our DFT code, r²SCAN DFPT Γ-point phonons, permittivity and Born charges with their ground state (9 atoms, 5×5×5 k-mesh, 5×5×5 k-mesh for the density and further k-points of its own for the field's response): 11 s on 16 vCPUs (AMD EPYC).", "pydefect, finite-size charge corrections, 33 runs: 2 to 4 s each on 4 vCPUs (AMD EPYC), summing to 88 s.", "Its runs, timed or not, include those on the perfect crystal, and the semilocal search for the defect's structures."]}}